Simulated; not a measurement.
{"material": "amorphous C₆₅Si₃₅ at 2.079 g/cm³", "family": "covalent amorphous films", "design": {"base": "C", "second": "Si", "second_percent": 35, "third": null, "third_percent": 0, "fourth": null, "fourth_percent": 0, "packing": 76}, "nominal_atomic_percent": {"C": 65.0, "Si": 35.0}, "method": "One cell of this glass, which learned potentials quenched from the melt and DFT then relaxed. One cell's values scatter about the glass's. Springs hindered gas molecules from forming while it was hot, and where there is Si they also hinder any O from bonding to C or H. The density is an input. So fast a quench leaves far more dangling bonds than a real film has, and the composition may really crystallise or unmix. VASP then calculated the cells in r²SCAN+rVV10 at one k-point, without spin. A cell counts as relaxed if no force is over 0.15 eV/Å. A learned potential proposes how the ions follow a strain or a field, and directions in which it slides are pinned. That can leave one cell's modulus a fifth too high. The moduli are Voigt's averages, an upper bound. Neighbours are counted within 0.4 Å of the sum of their covalent radii but not across four-membered rings, and their means are over the atoms other than hydrogen. The mean bond length averages each kind of bond's median, and leaves out bonds to hydrogen. The formation energy is from the elements' crystals and molecules, whose runs had their own cutoff and k-meshes, with no correction. The electrons' responses are plain r²SCAN's. The spectrum is of independent electrons on a finer mesh, with the empty bands raised by HSE06's shift. The index is at 633 nm, from ε∞ in a finite field, with that spectrum's dispersion. A defect's absorption can pull a cell's index below √ε∞.", "check_against_measurements": {"summary": "Against measurements on deposited films, at their measured densities, this method's mean error, and its root-mean-square error in a change, were: Young's modulus 15% high and 31% (9 cases, and 4 with no value); index 31% high and 76% (10 cases, and 7 with no value); dielectric constant κ 4% low and 23% (13 cases, and 1 with no value). Over amorphous materials of all sorts, they were 1% high and 2% for 50 bond lengths, and 1% high and 13% for 53 coordination numbers. The index did no better than predicting no change. No formation energy or thermal conductivity was compared.", "properties": {"Young's modulus": {"bar": "missed, with an error in a change of 31%, against a bar of 22% and 143% for predicting no change", "least_change_taken_as_resolved": "37%"}, "dielectric constant κ": {"bar": "missed, with an error in a change of 23%, against a bar of 15% and 40% for predicting no change", "least_change_taken_as_resolved": "27%"}, "mean bond length": {"bar": "missed, with an error in a change of 2.7% among films, against a bar of 2% and 22% for predicting no change", "least_change_taken_as_resolved": "4%"}, "mean coordination number": {"bar": "missed, with an error in a change of 13% (15% among films), against a bar of 10% and 69% for predicting no change", "least_change_taken_as_resolved": "17%"}}, "failed": {"refractive index": "an error in a change of 76%, against a bar of 3.5% and 18% for predicting no change"}}, "atoms_in_the_cell": {"C": 65, "Si": 35}, "density_g_per_cm3": 2.079, "youngs_modulus_gpa": 156.737, "mean_coordination": 3.4, "mean_bond_length_angstrom": 1.801, "formation_energy_ev_per_atom": 0.46, "pressure_gpa": -3.202, "bulk_modulus_gpa": 96.469, "shear_modulus_gpa": 63.755, "failures": [], "structure_from_the_learned_potential": {"cubic_cell_side_angstrom": 11.21, "positions_angstrom": {"C": [[5.353, 6.751, 10.813], [0.583, 7.8, 9.69], [3.367, 8.143, 3.925], [6.079, 10.241, 7.521], [8.278, 10.841, 0.084], [7.682, 8.681, 6.651], [4.18, 11.112, 1.677], [4.919, 11.014, 7.511], [2.162, 3.306, 4.906], [1.485, 9.898, 6.451], [6.418, 9.324, 6.527], [3.277, 2.818, 1.956], [0.179, 4.494, 9.513], [9.01, 10.285, 9.987], [2.495, 10.786, 6.975], [11.084, 3.005, 9.514], [1.811, 0.375, 7.907], [6.353, 0.594, 9.209], [6.912, 10.603, 8.622], [3.851, 10.605, 6.673], [1.068, 5.582, 5.904], [8.14, 10.002, 8.748], [1.099, 0.627, 1.738], [3.096, 4.553, 8.229], [0.229, 8.339, 10.893], [5.765, 8.293, 4.361], [5.754, 5.718, 9.962], [0.456, 7.883, 2.698], [4.709, 2.181, 8.338], [5.173, 0.878, 8.438], [0.475, 10.649, 1.431], [4.126, 9.637, 5.652], [6.586, 2.911, 9.794], [11.09, 5.89, 6.493], [8.095, 7.566, 5.705], [9.371, 1.503, 10.431], [1.763, 1.698, 8.316], [10.517, 7.478, 8.967], [5.514, 3.184, 8.898], [11.024, 0.586, 9.032], [2.709, 5.265, 0.071], [2.735, 2.803, 5.868], [4.287, 5.708, 5.827], [8.535, 9.117, 7.693], [8.468, 5.197, 0.268], [9.882, 0.362, 9.762], [5.855, 8.777, 0.912], [5.623, 4.644, 3.1], [4.675, 7.633, 3.751], [5.376, 5.582, 6.63], [9.947, 2.769, 10.325], [5.541, 0.42, 1.614], [2.663, 5.546, 3.093], [8.068, 1.175, 11.072], [8.261, 6.931, 2.701], [3.048, 9.128, 4.85], [6.246, 7.504, 0.397], [0.318, 9.903, 7.313], [2.824, 8.185, 1.111], [0.546, 10.933, 8.196], [6.01, 1.686, 1.958], [6.956, 1.564, 10.049], [5.454, 9.125, 5.465], [1.657, 9.303, 5.226], [0.502, 1.876, 8.984]], "Si": [[7.292, 4.659, 10.101], [9.64, 8.404, 10.476], [10.197, 6.662, 3.123], [1.983, 5.076, 9.659], [7.602, 8.135, 3.97], [4.184, 9.332, 1.387], [9.166, 1.044, 3.309], [1.034, 8.89, 1.161], [9.196, 9.94, 3.643], [7.215, 5.8, 6.018], [2.859, 1.119, 1.758], [0.086, 8.827, 4.275], [6.703, 10.312, 0.92], [9.98, 7.131, 5.566], [11.019, 4.258, 2.192], [7.335, 5.202, 3.515], [8.044, 6.983, 0.781], [10.174, 4.454, 11.068], [8.293, 5.083, 7.982], [2.252, 7.336, 8.903], [4.944, 4.925, 8.487], [9.73, 10.721, 1.519], [11.052, 1.86, 2.326], [4.395, 5.75, 3.854], [1.351, 4.786, 4.196], [10.497, 5.708, 8.286], [3.412, 6.92, 10.967], [2.496, 4.432, 1.599], [3.089, 2.789, 7.678], [2.242, 7.302, 2.74], [5.002, 3.119, 2.412], [8.595, 4.097, 1.915], [2.657, 5.772, 6.896], [10.274, 8.557, 7.468], [7.787, 1.962, 1.615]]}}, "structure_relaxed_by_dft": {"cubic_cell_side_angstrom": 11.21, "positions_angstrom": {"C": [[5.343, 6.738, 10.79], [0.612, 7.818, 9.603], [3.299, 8.216, 3.863], [6.021, 10.173, 7.589], [8.307, 10.86, 0.113], [7.641, 8.668, 6.669], [4.302, 10.961, 1.988], [4.862, 10.964, 7.57], [2.13, 3.281, 4.9], [1.413, 9.882, 6.468], [6.351, 9.25, 6.588], [3.34, 2.753, 2.029], [0.195, 4.52, 9.516], [9.006, 10.305, 9.997], [2.438, 10.744, 6.979], [11.099, 3.024, 9.528], [1.766, 0.367, 7.908], [6.323, 0.579, 9.244], [6.868, 10.568, 8.668], [3.794, 10.512, 6.744], [1.036, 5.588, 5.805], [8.112, 9.993, 8.776], [1.19, 0.565, 1.841], [3.08, 4.546, 8.15], [0.253, 8.368, 10.814], [5.736, 8.444, 4.278], [5.753, 5.727, 9.911], [0.428, 7.912, 2.627], [4.682, 2.167, 8.349], [5.132, 0.853, 8.467], [0.55, 10.641, 1.416], [4.059, 9.523, 5.735], [6.563, 2.916, 9.803], [11.064, 5.868, 6.43], [8.045, 7.582, 5.668], [9.356, 1.545, 10.454], [1.748, 1.688, 8.291], [10.549, 7.482, 8.903], [5.485, 3.173, 8.892], [10.991, 0.62, 9.046], [2.743, 5.233, 0.033], [2.728, 2.76, 5.843], [4.288, 5.866, 5.794], [8.495, 9.106, 7.704], [8.473, 5.215, 0.24], [9.857, 0.392, 9.774], [5.91, 8.752, 0.867], [5.6, 4.728, 3.123], [4.652, 7.982, 3.451], [5.379, 5.617, 6.596], [9.967, 2.796, 10.366], [5.622, 0.334, 1.822], [2.694, 5.553, 3.056], [8.059, 1.2, 11.102], [8.24, 6.996, 2.665], [2.964, 9.024, 4.93], [6.284, 7.499, 0.331], [0.242, 9.926, 7.324], [2.842, 8.161, 1.11], [0.496, 10.953, 8.197], [6.059, 1.648, 2.103], [6.932, 1.567, 10.074], [5.397, 9.043, 5.519], [1.577, 9.212, 5.269], [0.487, 1.897, 8.984]], "Si": [[7.311, 4.659, 10.039], [9.655, 8.407, 10.432], [10.163, 6.693, 3.062], [1.998, 5.105, 9.601], [7.588, 8.226, 3.923], [4.316, 9.07, 1.758], [9.271, 1.118, 3.351], [1.087, 8.881, 1.084], [9.222, 10.002, 3.658], [7.231, 5.816, 6.009], [2.991, 0.994, 1.973], [0.066, 8.83, 4.212], [6.761, 10.277, 0.981], [9.94, 7.124, 5.526], [10.905, 4.294, 2.236], [7.334, 5.256, 3.5], [8.078, 7.019, 0.72], [10.196, 4.505, 11.095], [8.33, 4.993, 7.927], [2.289, 7.341, 8.863], [4.931, 4.915, 8.426], [9.761, 10.767, 1.526], [11.077, 1.864, 2.128], [4.381, 5.882, 3.848], [1.367, 4.744, 4.1], [10.506, 5.696, 8.249], [3.418, 6.943, 10.956], [2.756, 4.415, 1.568], [3.089, 2.775, 7.639], [2.197, 7.289, 2.67], [5.054, 3.11, 2.521], [8.546, 4.135, 1.888], [2.64, 5.806, 6.852], [10.214, 8.565, 7.43], [7.807, 1.97, 1.655]]}}, "run_times": ["melt and quenches on learned NEPs in LAMMPS, and an anneal on PET-MAD-S 1.6, 6 runs (100 atoms): 4,876 to 5,081 s each on 4 vCPUs (AMD EPYC).", "r²SCAN+rVV10 relaxation in VASP, 4 runs (100 atoms): 535 to 723 s each on 16 vCPUs (AMD EPYC, Intel Xeon).", "r²SCAN response to a field in VASP (100 atoms): 1,869 s on 16 vCPUs (AMD EPYC).", "a step, with no result: 6,969 s on 16 vCPUs (AMD EPYC).", "r²SCAN+rVV10 force constants in VASP (100 atoms): 414 s on 16 vCPUs (Intel Xeon).", "r²SCAN+rVV10 elastic constants in VASP, 4 runs (100 atoms): 551 to 1,335 s each on 16 vCPUs (AMD EPYC, Intel Xeon).", "HSE06 levels in VASP, 2 runs (100 atoms): 83 to 173 s each on 16 vCPUs (AMD EPYC, Intel Xeon).", "r²SCAN optical spectrum in VASP, 2 runs (100 atoms): 510 to 551 s each on 16 vCPUs (AMD EPYC).", "r²SCAN response to a field in VASP, with no result: 69 s on 16 vCPUs (AMD EPYC)."]}